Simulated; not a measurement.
{"formula": "Pr3WO6(BO3)", "space_group": "P6_3", "property": "lattice thermal conductivity", "of": {"temperature_K": 600}, "method": {"name": "the phonons' Boltzmann equation with three-phonon, four-phonon and isotope scattering, and wave-like tunnelling between branches, on forces from r²SCAN", "program": "Our DFT code, phono3py 4.13 and FourPhonon 1.3, with our own scripts for the force constants", "known_error": "In our test of r²SCAN near 300 K on 7 crystals with such strongly damped phonons, it was typically a factor of 1.4 from the measured value, and mostly too low."}, "notes": ["The crystal is taken as perfectly ordered, and any mixing of its elements on one kind of site, as in a solid solution, would usually lower the conductivity, and greatly if their masses differ widely.", "The conductivity is a mean over directions, for the perfect lattice as it is at 0 K, whether or not that survives to this temperature.", "The force constants were fitted to the forces in 50 randomly displaced supercells, with Born charges found by perturbation theory in our DFT code with r²SCAN.", "The strongest bonds set the cubic forces' share, which says little of a loosely held atom.", "The carriers' medians are weighted by the heat that each mode carries, and that of the free path needn't be the product of the other two. These medians follow whichever modes still carry the heat, so more scattering can raise them.", "Branches are counted from the lowest at each wavevector.", "The phonons' mesh has 225 wavevectors, and a listed mode's share of the heat is that of all its equivalent wavevectors together. The modes nearest Γ also stand for the longer waves that the mesh misses, so their shares, and those of the lowest frequencies, depend on the mesh.", "Tunnelling between branches is in the conductivity, and is left out of the shares of the heat and of the medians.", "The 4f levels of Pr, which scatter phonons and hold heat in a real crystal, are left out.", "An element's sites are numbered in the order in which the structure lists them.", "Wavevectors q are in the reciprocal axes of the conventional cell.", "Our tests of these vibrations against measurement had no crystal with a partly filled 4f shell in the core.", "The values leave out spin–orbit coupling.", "The remaining notes are on the crystal's structure and ground state.", "Pr is calculated as trivalent, with its 4f electrons held in the core, so their moment and levels are left out. Its PAW file is pslibrary's, regenerated with an added f projector that was set by agreement with VASP.", "Pr's filled 4f level can really lie above the anions' bands, and narrow the gap greatly.", "The gap in r²SCAN is usually too narrow, unless a real 4f level lies inside it.", "The ground state's values with spin–orbit coupling are our DFT code's without it, plus the changes that VASP finds in r²SCAN, since our DFT code can't add it with our PAW files that hold 4f electrons in the core."], "caution": "Some of these results are doubtful; see the notes after them.", "structure": {"cell": {"a": 8.774, "c": 5.578}, "sites": [["Pr", "6c", 0.0842, 0.3592, 0], ["W", "2b", "1/3", "2/3", 0.459], ["B", "2a", 0, 0, 0.3431], ["O", "6c", 0.0449, 0.1741, 0.3508], ["O", "6c", 0.1402, 0.6213, 0.2352], ["O", "6c", 0.2013, 0.7285, 0.6604]], "relaxed_in": "r²SCAN", "starting_structure": "a calculated one from the Materials Project"}, "values": {"conductivity_W_per_m_K": 1.5, "conductivity_by_axis_W_per_m_K": {"a": 1.5, "b": 1.5, "c": 1.5}, "isotopically_pure_conductivity_W_per_m_K": 1.6, "conductivity_in_100_nm_grains_W_per_m_K": 1.3, "conductivity_by_axis_within_one_100_nm_grain_W_per_m_K": {"a": 1.3, "b": 1.3, "c": 1.4}, "frequency_below_which_heat_is_carried_in_100_nm_grains_cm-1": {"50%": 48, "90%": 248}, "percent_of_heat_by_the_lowest_three_branches_in_100_nm_grains": 72, "lattice_thermal_diffusivity_mm2_per_s": 0.53, "isochoric_heat_capacity_MJ_per_m3_K": 2.82, "heat_carriers": {"median_free_path_nm": 14, "median_speed_km_per_s": 2.7, "median_lifetime_ps": 4.2, "percent_of_heat_capacity_that_carries_half_the_heat": 0.41}, "frequency_below_which_heat_is_carried_cm-1": {"50%": 46, "90%": 180}, "percent_of_heat_by_frequency_cm-1": {"0 to 50": 59, "50 to 100": 23, "100 to 150": 6, "150 to 200": 2, "200 to 250": 1, "250 to 300": 1, "300 to 350": 1, "350 to 400": 0, "400 to 450": 1, "over 450": 4}, "percent_of_heat_by_branch": {"1": 27, "2": 35, "3": 15, "4": 2, "5": 1, "6": 1, "7 to 84": 19}, "modes_that_carry_the_most_heat": [{"branch": 2, "at": "q = (1/5, 0, 1/9)", "equivalent_wavevectors": 12, "frequency_cm-1": 32, "speed_km_per_s": 2.7, "lifetime_ps": 13, "percent_of_heat": 9.7}, {"branch": 2, "at": "q = (1/5, 0, 0)", "equivalent_wavevectors": 6, "frequency_cm-1": 27, "speed_km_per_s": 2.9, "lifetime_ps": 15, "percent_of_heat": 7.8}, {"branch": 1, "at": "q = (1/5, 0, 0)", "equivalent_wavevectors": 6, "frequency_cm-1": 25, "speed_km_per_s": 2.9, "lifetime_ps": 14, "percent_of_heat": 7.8}, {"branch": 1, "at": "q = (1/5, 0, 1/9)", "equivalent_wavevectors": 12, "frequency_cm-1": 32, "speed_km_per_s": 2.9, "lifetime_ps": 9.2, "percent_of_heat": 7.5}, {"branch": 3, "at": "q = (1/5, 0, 0)", "equivalent_wavevectors": 6, "frequency_cm-1": 47, "speed_km_per_s": 4.9, "lifetime_ps": 4.2, "percent_of_heat": 6.4}, {"branch": 3, "at": "q = (1/5, 0, 1/9)", "equivalent_wavevectors": 12, "frequency_cm-1": 58, "speed_km_per_s": 4.5, "lifetime_ps": 2.1, "percent_of_heat": 4.3}, {"branch": 2, "at": "q = (1/5, 1/5, 1/9)", "equivalent_wavevectors": 12, "frequency_cm-1": 48, "speed_km_per_s": 2.6, "lifetime_ps": 5.2, "percent_of_heat": 2.9}, {"branch": 2, "at": "q = (1/5, 0, 2/9)", "equivalent_wavevectors": 12, "frequency_cm-1": 45, "speed_km_per_s": 2.6, "lifetime_ps": 5.1, "percent_of_heat": 2.8}], "heat_capacity_weighted_anharmonic_linewidth_percent_of_frequency": 5.5, "cubic_forces_at_classical_thermal_displacements_percent_of_harmonic": 20, "four_phonon_percent_of_heat_carrying_phonons_scattering": 15, "tunnelling_percent_of_conductivity": 38}, "ground_state": {"method": "r²SCAN", "program": "our DFT code", "energy_above_hull_meV_per_atom": 0, "magnetic_order_without_4f_moments": "none"}, "notes_on_the_results": {"notes": ["The conductivity would be 13% higher without four-phonon scattering, and unchanged in the relaxation-time approximation.", "Our own correction for the longest sound waves, which phono3py's mesh samples poorly, gives 12% of the conductivity.", "The grains' walls are taken to scatter every phonon. The conductivity in grains includes 0.57 W/(m K) of tunnelling, which was calculated again with the walls' scattering added to the modes' widths. The values by axis within one grain include tunnelling.", "Tunnelling isn't calculated again for the mean values without four-phonon scattering and with one isotope of each element, but is held at 0.57 W/(m K).", "By the fitted force constants, the lowest optical mode at Γ is 81 cm⁻¹, moving the atoms mostly perpendicular to c, with 51% of its kinetic energy on Pr and 44% on O (40% on O3); and the lowest mode of the waves that double the cell, at M, is 59 cm⁻¹, with 53% of its kinetic energy on Pr, 23% on W and 22% on O (10% on O3). A mode can be low because its atoms are heavy, so these shares needn't show which atom is held most loosely.", "At 600 K its phonons are strongly damped. Heat then also shifts their frequencies, which is left out, and can change the value by a third or more.", "A separate calculation of its harmonic spectrum, by frozen waves, found no imaginary mode at its own wavevectors."]}, "run_times": {"this_property": ["Drawing of randomly displaced supercells: 2 s on 4 vCPUs (AMD EPYC).", "Our DFT code, r²SCAN single point, 54 runs: from 11 s (84 atoms, 4 k-points) to 64 s (140 atoms, 2×2×2 k-mesh) on 16 vCPUs (AMD EPYC), summing to 20 min.", "Our DFT code, r²SCAN DFPT permittivity and Born charges with their ground state (28 atoms, 36 k-points, 4×4×4 k-mesh for the field's response in a reduced basis): 3.1 min on 16 vCPUs (AMD EPYC).", "phono3py and FourPhonon, phonon Boltzmann transport with three-phonon scattering and randomly sampled four-phonon processes, after a fit of force constants to given forces (28 atoms, 225 three-phonon q-points): 4.4 min on 16 vCPUs (AMD EPYC).", "Together these used 7.4 vCPU-hours."]}}